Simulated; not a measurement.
{"formula": "SiS2", "space_group": "Ibam", "property": "Seebeck coefficient against doping and temperature", "of": {"carriers": "electrons"}, "method": {"name": "Boltzmann equation at a constant relaxation time, on HSE06's bands with spin–orbit coupling, as our own script fitted them to its levels and r²SCAN's", "program": "The DFT code and BoltzTraP2 26.3.1", "known_error": "In our only tests with gaps over 1 eV in r²SCAN, on three oxides and TiCoSb, whose gaps reach 2.2 eV, it fell short of all 14 measured coefficients, typically by a third."}, "notes": ["BoltzTraP2 interpolated the bands from 229 k-points that symmetry leaves distinct, and misses further points near the edges by about 1 meV.", "Each mass is that of one parabolic band with as many electrons and the same conductivity or Seebeck coefficient.", "The values without an axis are for grains of all orientations side by side.", "While one sign of carrier conducts, the coefficient depends on how the relaxation time changes with energy, and not on its length. The second set of values has scattering in proportion to the density of states, which in doped crystals missed measurements by more, nearly always falling short, and sometimes had the wrong sign.", "The highest power factor is sought among the dopings of 10¹⁷ to 10²¹ per cm³ that give the coefficient the carriers' own sign, and leave the Fermi level within 0.5 eV of the gap.", "Doping only moves the Fermi level in the static crystal's bands, which is crude at 10²¹ per cm³. Phonon drag and polarons are left out, and whether the crystal can be so doped or so heated isn't calculated.", "The remaining notes are on the crystal's structure and ground state.", "The crystal lies 7 meV per atom above another structure of this formula, one from the Materials Project in space group P2_1/c, whose strongest bonds, judged by their lengths, form layers.", "A real form can lie above another if it is made at high pressure or temperature. DFT can also misrank two forms, as r²SCAN puts rutile above anatase, and hcp Co above bcc.", "The gap in r²SCAN+rVV10 is typically 20 to 30% too narrow, by our tests."], "caution": "The crystal's structure or ground state is in some doubt; see the notes after the results.", "values": {"net_doping_per_cm3": [1e+18, 1e+19, 1e+20, 1e+21], "seebeck_coefficient_microvolt_per_K": {"300 K": [-539, -342, -158, -39], "600 K": [-625, -427, -234, -76], "900 K": [-675, -477, -281, -110]}, "seebeck_coefficient_with_scattering_by_density_of_states_microvolt_per_K": {"300 K": [-488, -294, -124, -21], "600 K": [-582, -385, -196, -41], "900 K": [-630, -432, -237, -61]}, "seebeck_coefficient_by_axis_microvolt_per_K": {"a": {"300 K": [-539, -342, -158, -33], "600 K": [-620, -422, -228, -65], "900 K": [-665, -467, -270, -94]}, "b": {"300 K": [-545, -349, -163, -37], "600 K": [-628, -430, -235, -75], "900 K": [-676, -478, -282, -110]}, "c": {"300 K": [-531, -334, -154, -49], "600 K": [-629, -432, -241, -91], "900 K": [-689, -491, -297, -128]}}, "conductivity_over_relaxation_time_1e18_per_ohm_m_s": {"300 K": [0.032, 0.32, 3.1, 28], "600 K": [0.03, 0.3, 3.0, 28], "900 K": [0.029, 0.29, 2.9, 26]}, "conductivity_over_relaxation_time_by_axis_1e18_per_ohm_m_s": {"a": {"300 K": [0.039, 0.39, 3.9, 32], "600 K": [0.037, 0.37, 3.7, 30], "900 K": [0.034, 0.34, 3.4, 28]}, "b": {"300 K": [0.031, 0.32, 3.2, 29], "600 K": [0.031, 0.31, 3.1, 28], "900 K": [0.03, 0.3, 3.0, 27]}, "c": {"300 K": [0.024, 0.24, 2.3, 24], "600 K": [0.023, 0.23, 2.2, 24], "900 K": [0.023, 0.23, 2.3, 23]}}, "fermi_level_above_the_conduction_band_bottom_eV": {"300 K": [-0.1, -0.04, 0.04, 0.25], "600 K": [-0.25, -0.13, 0.0, 0.24], "900 K": [-0.42, -0.24, -0.05, 0.22]}, "conductivity_mass_in_electron_masses": {"300 K": [0.89, 0.89, 0.91, 1.0], "600 K": [0.93, 0.93, 0.94, 1.0], "900 K": [0.97, 0.97, 0.98, 1.1]}, "seebeck_mass_in_electron_masses": {"300 K": [1.4, 1.4, 1.4, 1.3], "600 K": [1.4, 1.4, 1.4, 1.3], "900 K": [1.4, 1.4, 1.4, 1.3]}, "highest_power_factor_over_relaxation_time_1e10_W_per_m_K2_s": {"300 K": 7.9, "600 K": 20, "900 K": 33}, "doping_at_that_power_factor_per_cm3": {"300 K": 1e+20, "600 K": 3e+20, "900 K": 5e+20}, "seebeck_coefficient_at_that_power_factor_microvolt_per_K": {"300 K": -142, "600 K": -145, "900 K": -149}, "gap_of_these_bands_eV": 3.84}, "structure": {"cell": {"a": 5.535, "b": 9.546, "c": 5.524}, "sites": [["Si", "4a", 0, 0, 0.25], ["S", "8j", 0.211, 0.1184, 0]], "relaxed_in": "r²SCAN+rVV10", "starting_structure": "a calculated one from the Alexandria database"}, "ground_state": {"method": "r²SCAN+rVV10", "program": "dft", "energy_above_hull_meV_per_atom": 7, "magnetic_order": "none"}, "notes_on_the_results": {"notes": ["The bands are r²SCAN's, corrected by a fit to HSE06's own levels at 59 k-points. Near the edges the fit misses a point that is left out of it by about 1 meV, on average.", "The bands have a gap of 3.84 eV, against a gap of 3.13 eV in r²SCAN with spin–orbit coupling.", "Within 0.3 eV of their bottom, the conduction bands have minima at a point near k = (0, 0.99, 0.18) (2 valleys). Here k is in the reciprocal axes of the conventional cell. Valleys with a barrier of under 15 meV between them count as one.", "The remaining notes are on the crystal's structure and ground state.", "The crystal's relaxation moved far from the starting structure."]}, "run_times": {"this_property": ["r²SCAN single point, 2 runs (6 atoms): 4 s (72 k-points) and 5 s (245 k-points) on 4 vCPUs (Intel Xeon).", "r²SCAN single point with band energies, 2 runs (6 atoms, 72 k-points): 5 s (bands at 18 k-points) and 7 s (bands at 97 k-points) on 4 vCPUs (Intel Xeon).", "r²SCAN+SOC single point with band energies, 3 runs (6 atoms, 72 k-points): from 7 s (bands at 48 k-points) to 17 s (bands at 153 k-points) on 16 vCPUs (Intel Xeon), summing to 36 s.", "r²SCAN+SOC single point with band energies, 2 runs (6 atoms, 72 k-points): 15 s (bands at 11 k-points) and 16 s (bands at 19 k-points) on 4 vCPUs (Intel Xeon).", "Gaussian-process model of a hybrid's correction to the bands, 3 runs: 1 s each on 4 vCPUs (Intel Xeon), summing to 3 s.", "HSE06+SOC single point with band energies, 2 runs (6 atoms, 32 k-points, light settings): 23 s (bands at 20 k-points) and 57 s (bands at 28 k-points) on 16 vCPUs (Intel Xeon).", "BoltzTraP2, band interpolation and Boltzmann transport (6 atoms, 6 bands, 229 irreducible k-points): 4 s on 4 vCPUs (Intel Xeon).", "BoltzTraP2, band interpolation and search for valleys (6 atoms, 6 bands, 229 irreducible k-points): 2 s on 4 vCPUs (Intel Xeon).", "Together these used 35 vCPU-minutes."]}}